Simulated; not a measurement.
{"formula": "K2NaLuF6", "space_group": "Fm-3m", "property": "spin–orbit splittings at the band edges", "method": {"name": "r²SCAN with spin–orbit coupling", "program": "dft", "known_error": "In our tests on 11 semiconductors with no atom heavier than tellurium, r²SCAN's split-off energies were typically 5% under the measured ones (in Carrier and Wei, arXiv:cond-mat/0403409), while its gaps are usually too narrow, and its spin splittings have had only one test against measurement (Sakano et al., arXiv:1205.3005)."}, "notes": ["The bands, and so the gap, were made self-consistent with spin–orbit coupling, with no atom moved.", "The crystal has an inversion, which with time reversal keeps every level twofold, so no band's spins are split.", "r²SCAN puts lutetium's filled 4f level too high, so it may form the valence top here or mix into it, where a real crystal's doesn't.", "The remaining notes are on the crystal's structure and ground state.", "r²SCAN puts Lu's filled 4f levels above fluorine's 2p band, so a fluoride's gap can be too narrow in r²SCAN. In our tests two Lu fluorides' gaps lay 1.2 to 1.3 eV under those with Y in place of Lu, against 0.2 to 0.3 in HSE06.", "The gap of a halide in r²SCAN is typically 25 to 35% too narrow, by our tests."], "caution": "Some of these results are doubtful; see the notes after them.", "structure": {"cell": {"a": 8.648}, "sites": [["K", "8c", 0.25, 0.25, 0.25], ["Na", "4a", 0, 0, 0], ["Lu", "4b", 0.5, 0.5, 0.5], ["F", "24e", 0.2557, 0, 0]], "relaxed_in": "r²SCAN", "starting_structure": "a calculated one from the Open Quantum Materials Database"}, "values": {"r²SCAN_gap_without_the_coupling_eV": 6.13, "r²SCAN_gap_with_the_coupling_eV": 5.48, "valence_top_at": "Γ", "conduction_bottom_at": "Γ", "valence_spin_splitting_meV": 0, "valence_spin_splitting_coefficient_α_eV_Å": 0, "conduction_spin_splitting_meV": 0, "conduction_spin_splitting_coefficient_α_eV_Å": 0}, "ground_state": {"method": "r²SCAN", "program": "dft", "energy_above_hull_meV_per_atom": 30, "magnetic_order": "none"}, "notes_on_the_results": {"notes": ["Without the coupling, the valence edge at Γ is a threefold level. With it, the second pair of levels there lies 110 meV lower than the first, and the third 110 meV lower. The closest fit to one threefold level has a split-off energy of 110 meV, with the reverse of the coupling's sign in p orbitals. That doesn't count as a value, since without the coupling another level lies only 290 meV beyond it, and may be among those pairs.", "Without the coupling, the conduction edge isn't a threefold level that lies clear of the other bands, so it gets no split-off energy.", "The remaining notes are on the crystal's structure and ground state.", "Another structure of this formula, one built by analogy with a form of K₂NaInF₆, in space group P2_1/c, lies 18 meV per atom below the crystal."]}, "run_times": {"this_property": ["r²SCAN+SOC single point with band energies (10 atoms, 4×4×4 k-mesh, with a search for the band edges over many further k-points): 4 s on 16 vCPUs (AMD EPYC)."]}}